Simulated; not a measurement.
{"material": "amorphous GaInO₃ on SiGe₃", "family": "amorphous insulators on silicon, germanium and other cubic channels", "design": {"channel": "SiGe3", "host": "Ga", "guest": "In", "share": 0.5, "nitrogen": 0}, "what": "one periodic stack of amorphous GaInO₃ and SiGe₃(001), with two interfaces", "formula": "Ga29In29Ge64O103Si24", "method": "A stack is periodic, with two abrupt interfaces on SiGe₃(001), and has no native oxide, interlayer, hydrogen or fixed charge. The insulator has just enough extra anions to take the electrons of the faces' cut bonds. The channel is an unstrained, ordered cell of eight atoms, and not a random alloy. The insulator was melted and quenched between the faces by the learned potential PET-MAD, with every mass set to 25 u, under restraints that keep the channel whole, its back bonds free of anions, the anions apart and the film unpolarised. Then r²SCAN relaxed it for up to about eight steps at one k-point, with the channel's inner planes held, and lined up the two sides by the potentials at their atoms. The insulator's edges are medians over 6 cells of the glass alone, which PET-MAD quenched and r²SCAN relaxed. They are from PBE0 with 1/ε∞ of exact exchange, in one snapshot of PET-MAD's zero-point and 300 K vibrations. The channel's edges are HSE06's at r²SCAN's lattice, with the valence edge raised as spin–orbit coupling raises r²SCAN's. The code is our DFT code, but for the channel's lattice and spin–orbit shift and the glass's ε∞, which are VASP's.", "check_against_measurements": {"summary": "This method failed its check, against internal photoemission from one group on 12 channels and photoemission from seven groups on silicon. Between channels, a change in the insulator's conduction edge over the channel's valence edge was 0.68 eV off (root mean square), where 0.5 was allowed and predicting no change gives 0.70. A change of insulator was 0.69 eV off for electrons, against 0.64, and 0.87 for holes, against 0.92. Without silica, both were about twice as far off as predicting no change. Against internal photoemission, the conduction edges of insulators other than silica lay 0.5 eV too low on silicon, on average, and 0.5 eV too high on germanium. Barriers for holes were 0.7 eV too high on average, and Al₂O₃'s and HfO₂'s on silicon 0.9 to 2.3 eV too high. Nine of the alloy channels weren't compared, SiGe among them. The channel's gap, which the barrier for electrons subtracts, is unchecked, as are the density, the permittivity and the bonds.", "properties": {}}, "caveats": ["The potential feels no long-range field, and it sets where the ions near the interface end up, and so the interface's dipole. Melting eight pairs again in r²SCAN moved their mean barriers by up to 0.7 eV, and the standard errors leave that out.", "A stack has a gap if r²SCAN gives it over 0.3 eV at its one k-point. The others are averaged in, and the mean is unsound if they are the majority.", "By our own rule, a cell is partly crystallised if its cations' strongest Bragg peak is over half a perfect crystal's. Glassy ones have 0.15 to 0.4 of it, and some lie between.", "The hybrid's gaps of these glasses can miss those of real films by about 2 eV either way. Silica's is 9.9 eV against a measured 8.9 (Afanas'ev and Stesmans, 2000)."], "this_stack": {"electron_barrier_ev": null, "hole_barrier_ev": null, "r2scan_gap_at_one_k_point_ev": 0.046}, "mean_of_all_stacks": {"electron_barrier_ev": null, "hole_barrier_ev": null, "percent_with_a_gap": 10.0}, "partly_crystallised": false, "strongest_bragg_peak_of_the_cations": 0.174, "mean_atom_of_the_channel_faces": {"bonds_to_insulator_anions": 2.125, "bonds_to_insulator_cations": 0.0, "bonds_along_the_face": 0.0, "share_with_under_four_bonds": 0.0}, "largest_force_left_ev_angstrom": 0.849, "quench_ps": 14.7, "structure_from_learned_potential": {"lattice_angstrom": [[11.229, 0.0, 0.0], [0.0, 11.229, 0.0], [0.0, 0.0, 33.455]], "sites_fractional": [["Ge", 0.9921, 0.9992, 0.4216], ["Ge", 0.2444, 0.2264, 0.4233], ["Ge", 0.0008, 0.503, 0.4127], ["Ge", 0.2101, 0.7134, 0.4193], ["Ge", 0.5136, 0.0104, 0.4118], ["Ge", 0.7245, 0.2242, 0.4207], ["Ge", 0.5145, 0.5225, 0.42], ["Ge", 0.7695, 0.7499, 0.4191], ["Ge", 0.3716, 0.1229, 0.3744], ["Ge", 0.3699, 0.6236, 0.3772], ["Ge", 0.8708, 0.1232, 0.3777], ["Ge", 0.874, 0.6233, 0.3721], ["Si", 0.1354, 0.3715, 0.3788], ["Si", 0.1226, 0.8765, 0.38], ["Si", 0.6249, 0.3769, 0.3803], ["Si", 0.635, 0.8703, 0.3769], ["Si", 0.2453, 0.9949, 0.3366], ["Si", 0.2499, 0.4964, 0.3362], ["Si", 0.7505, 0.9974, 0.3359], ["Si", 0.7449, 0.4955, 0.3363], ["Ge", 0.0026, 0.2513, 0.3378], ["Ge", 0.0027, 0.7555, 0.3355], ["Ge", 0.5014, 0.2552, 0.3367], ["Ge", 0.5001, 0.7522, 0.3369], ["Ge", 0.1264, 0.1236, 0.2937], ["Ge", 0.3736, 0.3764, 0.2937], ["Ge", 0.1264, 0.6236, 0.2937], ["Ge", 0.3736, 0.8764, 0.2937], ["Ge", 0.6264, 0.1236, 0.2937], ["Ge", 0.8736, 0.3764, 0.2937], ["Ge", 0.6264, 0.6236, 0.2937], ["Ge", 0.8736, 0.8764, 0.2937], ["Ge", 0.0014, 0.9986, 0.2508], ["Ge", 0.2486, 0.2514, 0.2508], ["Ge", 0.0014, 0.4986, 0.2508], ["Ge", 0.2486, 0.7514, 0.2508], ["Ge", 0.5014, 0.9986, 0.2508], ["Ge", 0.7486, 0.2514, 0.2508], ["Ge", 0.5014, 0.4986, 0.2508], ["Ge", 0.7486, 0.7514, 0.2508], ["Ge", 0.3736, 0.1236, 0.2088], ["Ge", 0.3736, 0.6236, 0.2088], ["Ge", 0.8736, 0.1236, 0.2088], ["Ge", 0.8736, 0.6236, 0.2088], ["Si", 0.1264, 0.3764, 0.2088], ["Si", 0.1264, 0.8764, 0.2088], ["Si", 0.6264, 0.3764, 0.2088], ["Si", 0.6264, 0.8764, 0.2088], ["Si", 0.2486, 0.9986, 0.1678], ["Si", 0.2486, 0.4986, 0.1678], ["Si", 0.7486, 0.9986, 0.1678], ["Si", 0.7486, 0.4986, 0.1678], ["Ge", 0.0014, 0.2514, 0.1678], ["Ge", 0.0014, 0.7514, 0.1678], ["Ge", 0.5014, 0.2514, 0.1678], ["Ge", 0.5014, 0.7514, 0.1678], ["Ge", 0.1264, 0.1236, 0.1259], ["Ge", 0.3736, 0.3764, 0.1259], ["Ge", 0.1264, 0.6236, 0.1259], ["Ge", 0.3736, 0.8764, 0.1259], ["Ge", 0.6264, 0.1236, 0.1259], ["Ge", 0.8736, 0.3764, 0.1259], ["Ge", 0.6264, 0.6236, 0.1259], ["Ge", 0.8736, 0.8764, 0.1259], ["Ge", 0.0042, 0.9992, 0.0818], ["Ge", 0.2481, 0.2472, 0.0813], ["Ge", 0.0029, 0.5028, 0.0817], ["Ge", 0.2457, 0.7548, 0.0814], ["Ge", 0.5016, 0.0001, 0.0801], ["Ge", 0.7485, 0.2504, 0.0815], ["Ge", 0.5051, 0.5017, 0.0839], ["Ge", 0.7537, 0.7454, 0.0813], ["Ge", 0.3673, 0.1202, 0.0352], ["Ge", 0.3774, 0.6227, 0.0429], ["Ge", 0.874, 0.1222, 0.039], ["Ge", 0.8846, 0.6268, 0.036], ["Si", 0.1318, 0.3824, 0.0409], ["Si", 0.1447, 0.8988, 0.039], ["Si", 0.6374, 0.3924, 0.0413], ["Si", 0.6345, 0.8738, 0.04], ["Si", 0.3175, 0.9845, 0.9763], ["Si", 0.2759, 0.4863, 0.0007], ["Si", 0.7753, 0.9732, 0.9979], ["Si", 0.7816, 0.4809, 0.9939], ["Ge", 0.9873, 0.2732, 0.0004], ["Ge", 0.0056, 0.785, 0.9984], ["Ge", 0.4848, 0.2893, 0.0042], ["Ge", 0.491, 0.7586, 0.9997], ["O", 0.7895, 0.2715, 0.55], ["O", 0.7393, 0.6807, 0.5518], ["O", 0.69, 0.9638, 0.4952], ["In", 0.6101, 0.3874, 0.56], ["O", 0.6326, 0.6179, 0.4353], ["O", 0.2206, 0.7082, 0.8846], ["O", 0.0577, 0.2611, 0.6819], ["Ga", 0.3363, 0.5336, 0.586], ["O", 0.9467, 0.7336, 0.696], ["In", 0.7742, 0.1944, 0.7793], ["O", 0.2319, 0.5937, 0.5407], ["O", 0.694, 0.471, 0.5097], ["O", 0.5338, 0.3445, 0.7042], ["In", 0.219, 0.2081, 0.7098], ["In", 0.7319, 0.0455, 0.6888], ["Ga", 0.389, 0.0783, 0.8928], ["O", 0.708, 0.1838, 0.8362], ["O", 0.2166, 0.565, 0.9662], ["Ga", 0.2886, 0.171, 0.8035], ["O", 0.049, 0.4967, 0.6581], ["O", 0.0954, 0.9054, 0.8635], ["Ga", 0.5541, 0.2309, 0.835], ["O", 0.4036, 0.5799, 0.715], ["Ga", 0.9009, 0.6504, 0.5574], ["In", 0.6709, 0.9468, 0.6055], ["In", 0.3776, 0.6254, 0.5007], ["O", 0.8768, 0.3778, 0.9813], ["In", 0.5237, 0.4777, 0.7502], ["In", 0.8299, 0.5185, 0.7832], ["O", 0.4214, 0.1168, 0.8314], ["O", 0.297, 0.3858, 0.5635], ["O", 0.5263, 0.7173, 0.9501], ["O", 0.727, 0.5439, 0.9554], ["O", 0.8506, 0.4888, 0.8448], ["Ga", 0.0382, 0.6654, 0.6539], ["O", 0.9193, 0.6429, 0.6133], ["O", 0.8786, 0.8771, 0.4299], ["In", 0.7648, 0.7609, 0.6838], ["In", 0.8703, 0.1786, 0.597], ["In", 0.1582, 0.7676, 0.524], ["O", 0.3716, 0.3889, 0.9836], ["O", 0.6374, 0.6085, 0.8725], ["Ga", 0.2666, 0.7738, 0.6533], ["In", 0.8589, 0.8879, 0.4958], ["O", 0.0553, 0.2083, 0.958], ["O", 0.0528, 0.7602, 0.9486], ["In", 0.9355, 0.8421, 0.9101], ["O", 0.2574, 0.744, 0.4691], ["In", 0.3632, 0.1884, 0.5336], ["In", 0.2294, 0.4735, 0.7871], ["O", 0.6023, 0.1272, 0.4325], ["In", 0.4456, 0.912, 0.8202], ["O", 0.3691, 0.8561, 0.9885], ["Ga", 0.2163, 0.8667, 0.9004], ["O", 0.064, 0.2927, 0.5916], ["In", 0.6857, 0.139, 0.5178], ["O", 0.9819, 0.5513, 0.7492], ["O", 0.0967, 0.4358, 0.9048], ["O", 0.7714, 0.1884, 0.65], ["In", 0.1083, 0.7161, 0.8323], ["O", 0.8801, 0.8841, 0.9805], ["O", 0.9926, 0.0149, 0.4772], ["In", 0.6624, 0.3379, 0.6579], ["In", 0.5175, 0.8939, 0.5009], ["O", 0.2103, 0.4057, 0.7285], ["In", 0.9644, 0.4034, 0.7106], ["O", 0.3283, 0.8141, 0.5385], ["Ga", 0.6101, 0.6714, 0.5874], ["O", 0.6323, 0.9072, 0.8188], ["In", 0.4882, 0.5305, 0.8532], ["Ga", 0.1634, 0.9624, 0.7617], ["Ga", 0.1098, 0.2673, 0.9126], ["O", 0.3042, 0.1612, 0.5962], ["O", 0.355, 0.1827, 0.7528], ["O", 0.1799, 0.0959, 0.5351], ["O", 0.9632, 0.6987, 0.8685], ["O", 0.7274, 0.4335, 0.606], ["O", 0.4646, 0.0204, 0.5445], ["O", 0.1461, 0.0906, 0.7973], ["O", 0.498, 0.5555, 0.5718], ["O", 0.5624, 0.0888, 0.8901], ["O", 0.2579, 0.3187, 0.823], ["Ga", 0.0012, 0.4272, 0.858], ["O", 0.3631, 0.8416, 0.6936], ["Ga", 0.8042, 0.5432, 0.6351], ["O", 0.649, 0.1233, 0.7373], ["O", 0.8632, 0.342, 0.7603], ["O", 0.7756, 0.2329, 0.4703], ["O", 0.3534, 0.9273, 0.8745], ["O", 0.0471, 0.8364, 0.7691], ["O", 0.1772, 0.6626, 0.6956], ["Ga", 0.6582, 0.663, 0.9267], ["O", 0.1158, 0.1321, 0.432], ["O", 0.5692, 0.3048, 0.7837], ["O", 0.7119, 0.8328, 0.7376], ["Ga", 0.1118, 0.3563, 0.6398], ["O", 0.5712, 0.9967, 0.6564], ["O", 0.8755, 0.0463, 0.8018], ["O", 0.4206, 0.0544, 0.9488], ["O", 0.4099, 0.5133, 0.7982], ["O", 0.4893, 0.7471, 0.7906], ["O", 0.4936, 0.3436, 0.8672], ["O", 0.9786, 0.7834, 0.5331], ["O", 0.7726, 0.0405, 0.5672], ["In", 0.3568, 0.7379, 0.7471], ["O", 0.2701, 0.2078, 0.8983], ["Ga", 0.1019, 0.1511, 0.4894], ["O", 0.8961, 0.0051, 0.7153], ["O", 0.3324, 0.4973, 0.8868], ["In", 0.8682, 0.8956, 0.767], ["Ga", 0.203, 0.5668, 0.9128], ["In", 0.0152, 0.9596, 0.6686], ["Ga", 0.3841, 0.2542, 0.6329], ["Ga", 0.6743, 0.6243, 0.4942], ["O", 0.271, 0.2289, 0.4762], ["O", 0.0211, 0.2538, 0.8648], ["Ga", 0.1441, 0.1369, 0.5871], ["O", 0.8048, 0.7225, 0.8055], ["O", 0.6681, 0.5838, 0.7623], ["O", 0.0369, 0.2953, 0.5043], ["O", 0.0963, 0.5204, 0.8264], ["O", 0.8808, 0.005, 0.8865], ["In", 0.7173, 0.0103, 0.8609], ["O", 0.4285, 0.4906, 0.4629], ["O", 0.1552, 0.0226, 0.71], ["Ga", 0.3296, 0.3405, 0.8729], ["O", 0.5372, 0.7126, 0.5052], ["O", 0.1079, 0.8115, 0.6389], ["O", 0.8041, 0.9092, 0.6478], ["O", 0.0993, 0.6095, 0.436], ["Ga", 0.0673, 0.6878, 0.739], ["O", 0.7058, 0.0188, 0.9586], ["O", 0.2976, 0.6158, 0.6325], ["O", 0.6799, 0.6599, 0.6398], ["O", 0.4324, 0.9454, 0.4505], ["O", 0.3715, 0.144, 0.6755], ["Ga", 0.5822, 0.1097, 0.9448], ["O", 0.2754, 0.3747, 0.6513], ["O", 0.8968, 0.4402, 0.4439], ["Ga", 0.513, 0.2179, 0.7396], ["O", 0.2129, 0.9694, 0.9429], ["Ga", 0.8064, 0.6562, 0.8591], ["O", 0.0211, 0.0683, 0.6154], ["Ga", 0.274, 0.516, 0.6878], ["In", 0.8619, 0.3804, 0.5016], ["In", 0.0118, 0.0709, 0.8456], ["O", 0.7647, 0.7654, 0.9019], ["Ga", 0.6516, 0.7495, 0.784], ["O", 0.3083, 0.9029, 0.7768], ["Ga", 0.4103, 0.9831, 0.6676], ["O", 0.5471, 0.8242, 0.5859], ["O", 0.8021, 0.4574, 0.682], ["In", 0.1244, 0.4164, 0.5412], ["O", 0.7897, 0.7236, 0.4725], ["O", 0.2003, 0.6665, 0.7764], ["Ga", 0.3978, 0.9047, 0.5767], ["O", 0.5363, 0.2497, 0.5261], ["O", 0.9656, 0.515, 0.5359], ["O", 0.5249, 0.3087, 0.6153], ["O", 0.3252, 0.9148, 0.6242], ["O", 0.57, 0.2596, 0.9609]]}, "structure_after_r2scan": {"lattice_angstrom": [[11.229, 0.0, 0.0], [0.0, 11.229, 0.0], [0.0, 0.0, 33.455]], "sites_fractional": [["Ge", 0.9961, 0.997, 0.4196], ["Ge", 0.2431, 0.2271, 0.4222], ["Ge", 0.008, 0.5191, 0.4184], ["Ge", 0.227, 0.7201, 0.4199], ["Ge", 0.5134, 0.0181, 0.4115], ["Ge", 0.7262, 0.2227, 0.4186], ["Ge", 0.5098, 0.5047, 0.415], ["Ge", 0.7777, 0.7575, 0.4157], ["Ge", 0.3714, 0.1257, 0.3735], ["Ge", 0.3701, 0.6192, 0.3758], ["Ge", 0.8722, 0.1206, 0.3772], ["Ge", 0.8805, 0.6221, 0.3723], ["Si", 0.1333, 0.3791, 0.3823], ["Si", 0.1303, 0.8766, 0.3804], ["Si", 0.6286, 0.3712, 0.3774], ["Si", 0.6324, 0.8736, 0.3777], ["Si", 0.2469, 0.9959, 0.3357], ["Si", 0.2467, 0.4949, 0.3358], ["Si", 0.7497, 0.997, 0.3352], ["Si", 0.7481, 0.4968, 0.3355], ["Ge", 0.0041, 0.2546, 0.3385], ["Ge", 0.0071, 0.7569, 0.3353], ["Ge", 0.5023, 0.2536, 0.3348], ["Ge", 0.5011, 0.7524, 0.3367], ["Ge", 0.1264, 0.1236, 0.2937], ["Ge", 0.3736, 0.3764, 0.2937], ["Ge", 0.1264, 0.6236, 0.2937], ["Ge", 0.3736, 0.8764, 0.2937], ["Ge", 0.6264, 0.1236, 0.2937], ["Ge", 0.8736, 0.3764, 0.2937], ["Ge", 0.6264, 0.6236, 0.2937], ["Ge", 0.8736, 0.8764, 0.2937], ["Ge", 0.0014, 0.9986, 0.2508], ["Ge", 0.2486, 0.2514, 0.2508], ["Ge", 0.0014, 0.4986, 0.2508], ["Ge", 0.2486, 0.7514, 0.2508], ["Ge", 0.5014, 0.9986, 0.2508], ["Ge", 0.7486, 0.2514, 0.2508], ["Ge", 0.5014, 0.4986, 0.2508], ["Ge", 0.7486, 0.7514, 0.2508], ["Ge", 0.3736, 0.1236, 0.2088], ["Ge", 0.3736, 0.6236, 0.2088], ["Ge", 0.8736, 0.1236, 0.2088], ["Ge", 0.8736, 0.6236, 0.2088], ["Si", 0.1264, 0.3764, 0.2088], ["Si", 0.1264, 0.8764, 0.2088], ["Si", 0.6264, 0.3764, 0.2088], ["Si", 0.6264, 0.8764, 0.2088], ["Si", 0.2486, 0.9986, 0.1678], ["Si", 0.2486, 0.4986, 0.1678], ["Si", 0.7486, 0.9986, 0.1678], ["Si", 0.7486, 0.4986, 0.1678], ["Ge", 0.0014, 0.2514, 0.1678], ["Ge", 0.0014, 0.7514, 0.1678], ["Ge", 0.5014, 0.2514, 0.1678], ["Ge", 0.5014, 0.7514, 0.1678], ["Ge", 0.1264, 0.1236, 0.1259], ["Ge", 0.3736, 0.3764, 0.1259], ["Ge", 0.1264, 0.6236, 0.1259], ["Ge", 0.3736, 0.8764, 0.1259], ["Ge", 0.6264, 0.1236, 0.1259], ["Ge", 0.8736, 0.3764, 0.1259], ["Ge", 0.6264, 0.6236, 0.1259], ["Ge", 0.8736, 0.8764, 0.1259], ["Ge", 0.0004, 0.0027, 0.0823], ["Ge", 0.2465, 0.2475, 0.0814], ["Ge", 0.0019, 0.5039, 0.0822], ["Ge", 0.2482, 0.7523, 0.0824], ["Ge", 0.4995, 0.0003, 0.0807], ["Ge", 0.748, 0.2494, 0.0826], ["Ge", 0.504, 0.5011, 0.0845], ["Ge", 0.7542, 0.7459, 0.082], ["Ge", 0.3645, 0.1187, 0.0355], ["Ge", 0.3747, 0.6199, 0.0428], ["Ge", 0.8694, 0.122, 0.0387], ["Ge", 0.8811, 0.6262, 0.0364], ["Si", 0.1285, 0.3815, 0.0414], ["Si", 0.1336, 0.8882, 0.0419], ["Si", 0.6332, 0.3861, 0.0428], ["Si", 0.6326, 0.8732, 0.0415], ["Si", 0.3192, 0.9832, 0.9779], ["Si", 0.2719, 0.4827, 0.0013], ["Si", 0.7682, 0.9729, 0.9988], ["Si", 0.7742, 0.4769, 0.9973], ["Ge", 0.9846, 0.2726, 0.0018], ["Ge", 0.9991, 0.7856, 0.9972], ["Ge", 0.4831, 0.2846, 0.0046], ["Ge", 0.4912, 0.7578, 0.0021], ["O", 0.7768, 0.2653, 0.5502], ["O", 0.7536, 0.7054, 0.5598], ["O", 0.697, 0.9531, 0.4899], ["In", 0.5974, 0.3651, 0.5547], ["O", 0.6289, 0.6037, 0.4277], ["O", 0.2085, 0.6994, 0.886], ["O", 0.0433, 0.2644, 0.6729], ["Ga", 0.3147, 0.562, 0.5834], ["O", 0.945, 0.7323, 0.6921], ["In", 0.7551, 0.1882, 0.771], ["O", 0.2271, 0.5414, 0.5234], ["O", 0.6927, 0.4732, 0.5114], ["O", 0.5333, 0.3381, 0.6971], ["In", 0.1927, 0.2043, 0.7048], ["In", 0.7349, 0.0484, 0.6767], ["Ga", 0.3801, 0.0695, 0.8914], ["O", 0.6852, 0.178, 0.8281], ["O", 0.2151, 0.5593, 0.9657], ["Ga", 0.2757, 0.1602, 0.7966], ["O", 0.0938, 0.4979, 0.6579], ["O", 0.0798, 0.9036, 0.868], ["Ga", 0.5308, 0.2215, 0.8247], ["O", 0.3784, 0.5568, 0.717], ["Ga", 0.9056, 0.6438, 0.5565], ["In", 0.7132, 0.8767, 0.5922], ["In", 0.3957, 0.5913, 0.5006], ["O", 0.8729, 0.3776, 0.9842], ["In", 0.507, 0.4543, 0.7471], ["In", 0.8178, 0.5091, 0.7836], ["O", 0.4044, 0.1034, 0.8271], ["O", 0.2402, 0.411, 0.5875], ["O", 0.5176, 0.7193, 0.9519], ["O", 0.7093, 0.5355, 0.9598], ["O", 0.8393, 0.4748, 0.8463], ["Ga", 0.0435, 0.6626, 0.6522], ["O", 0.9333, 0.6234, 0.612], ["O", 0.8898, 0.8693, 0.4293], ["In", 0.7582, 0.7799, 0.6818], ["In", 0.8804, 0.1603, 0.5916], ["In", 0.1538, 0.7115, 0.5111], ["O", 0.3682, 0.3842, 0.986], ["O", 0.6221, 0.593, 0.8753], ["Ga", 0.2744, 0.7725, 0.6532], ["In", 0.867, 0.8774, 0.4945], ["O", 0.0529, 0.2047, 0.9599], ["O", 0.0471, 0.7677, 0.9472], ["In", 0.9204, 0.8383, 0.9084], ["O", 0.2915, 0.7409, 0.4695], ["In", 0.3658, 0.1287, 0.5239], ["In", 0.2122, 0.464, 0.7862], ["O", 0.6039, 0.131, 0.434], ["In", 0.4265, 0.899, 0.8193], ["O", 0.3709, 0.8611, 0.9955], ["Ga", 0.2006, 0.8584, 0.9036], ["O", 0.0569, 0.2674, 0.5875], ["In", 0.6944, 0.1258, 0.513], ["O", 0.9605, 0.552, 0.7463], ["O", 0.0885, 0.4254, 0.9056], ["O", 0.7691, 0.1908, 0.6405], ["In", 0.0963, 0.6999, 0.834], ["O", 0.8736, 0.8844, 0.9818], ["O", 0.9913, 0.0113, 0.4752], ["In", 0.66, 0.339, 0.6516], ["In", 0.532, 0.8726, 0.4914], ["O", 0.1716, 0.401, 0.7287], ["In", 0.9667, 0.3985, 0.7084], ["O", 0.3043, 0.7288, 0.5546], ["Ga", 0.6112, 0.63, 0.5837], ["O", 0.6129, 0.8956, 0.8176], ["In", 0.4785, 0.5226, 0.8493], ["Ga", 0.151, 0.9536, 0.7583], ["Ga", 0.1053, 0.2574, 0.9131], ["O", 0.3106, 0.1526, 0.5894], ["O", 0.3338, 0.1757, 0.7448], ["O", 0.1785, 0.0754, 0.531], ["O", 0.9502, 0.6921, 0.8686], ["O", 0.6866, 0.4783, 0.599], ["O", 0.4424, 0.962, 0.5375], ["O", 0.1329, 0.0772, 0.7955], ["O", 0.4738, 0.5364, 0.5627], ["O", 0.5513, 0.0809, 0.8884], ["O", 0.2418, 0.3033, 0.8197], ["Ga", 0.9884, 0.412, 0.8594], ["O", 0.3757, 0.8277, 0.694], ["Ga", 0.8001, 0.5501, 0.6327], ["O", 0.6432, 0.1115, 0.727], ["O", 0.8518, 0.337, 0.7566], ["O", 0.7797, 0.2347, 0.4685], ["O", 0.3368, 0.9191, 0.8749], ["O", 0.0309, 0.8343, 0.7675], ["O", 0.1751, 0.6739, 0.7008], ["Ga", 0.6429, 0.65, 0.9285], ["O", 0.1141, 0.1319, 0.43], ["O", 0.5421, 0.2785, 0.7727], ["O", 0.7063, 0.8103, 0.74], ["Ga", 0.1338, 0.3514, 0.6305], ["O", 0.6094, 0.927, 0.6539], ["O", 0.8596, 0.0447, 0.7994], ["O", 0.4168, 0.0488, 0.9479], ["O", 0.3941, 0.4948, 0.7964], ["O", 0.4721, 0.7306, 0.7921], ["O", 0.4816, 0.332, 0.8601], ["O", 0.9873, 0.765, 0.5286], ["O", 0.7892, 0.0178, 0.56], ["In", 0.3409, 0.7223, 0.7466], ["O", 0.2642, 0.2005, 0.8975], ["Ga", 0.0998, 0.1412, 0.4869], ["O", 0.8813, 0.9915, 0.7099], ["O", 0.3226, 0.4848, 0.884], ["In", 0.854, 0.8974, 0.7636], ["Ga", 0.1987, 0.554, 0.9123], ["In", 0.0117, 0.9425, 0.664], ["Ga", 0.3946, 0.2244, 0.6306], ["Ga", 0.6722, 0.6044, 0.481], ["O", 0.269, 0.2213, 0.4758], ["O", 0.0105, 0.2406, 0.8668], ["Ga", 0.1499, 0.1185, 0.5836], ["O", 0.7834, 0.6994, 0.8087], ["O", 0.6448, 0.5599, 0.7671], ["O", 0.0285, 0.2808, 0.5029], ["O", 0.0803, 0.5045, 0.8269], ["O", 0.8607, 0.9975, 0.883], ["In", 0.702, 0.0103, 0.8547], ["O", 0.4438, 0.4627, 0.4608], ["O", 0.1405, 0.0166, 0.7069], ["Ga", 0.3189, 0.3292, 0.868], ["O", 0.5462, 0.6956, 0.5017], ["O", 0.1181, 0.8028, 0.6369], ["O", 0.8342, 0.8998, 0.6391], ["O", 0.1042, 0.634, 0.4428], ["Ga", 0.0504, 0.6872, 0.7388], ["O", 0.6977, 0.0183, 0.9599], ["O", 0.3028, 0.6153, 0.6359], ["O", 0.6858, 0.6654, 0.6415], ["O", 0.4309, 0.9662, 0.4527], ["O", 0.4354, 0.1132, 0.6727], ["Ga", 0.5765, 0.1069, 0.9423], ["O", 0.2773, 0.3086, 0.659], ["O", 0.8995, 0.4714, 0.4511], ["Ga", 0.4953, 0.1933, 0.7232], ["O", 0.21, 0.9595, 0.9473], ["Ga", 0.7933, 0.6397, 0.8613], ["O", 0.0295, 0.0485, 0.6116], ["Ga", 0.2433, 0.5158, 0.6884], ["In", 0.8581, 0.376, 0.5021], ["In", 0.9984, 0.0622, 0.8438], ["O", 0.7581, 0.7441, 0.9055], ["Ga", 0.6363, 0.731, 0.7846], ["O", 0.2941, 0.8905, 0.7743], ["Ga", 0.4501, 0.9483, 0.6642], ["O", 0.5499, 0.7843, 0.5842], ["O", 0.8125, 0.4387, 0.6716], ["In", 0.1171, 0.3961, 0.5399], ["O", 0.7817, 0.7211, 0.4692], ["O", 0.1825, 0.6584, 0.7792], ["Ga", 0.4009, 0.8487, 0.574], ["O", 0.5315, 0.2128, 0.5248], ["O", 0.9599, 0.5009, 0.5387], ["O", 0.5271, 0.2946, 0.6102], ["O", 0.3474, 0.8994, 0.6226], ["O", 0.5643, 0.2547, 0.9608]]}, "definitions": "The barrier for holes is the channel's valence edge less the insulator's, and that for electrons is the insulator's conduction edge less the channel's. By our own rule, the glass's valence edge passes over one filled level for every 20 anions, which in oxides usually puts it 0.2 to 0.7 eV under the highest, and with nitrogen can put it further. Its conduction edge passes over up to as many empty levels that are spread over fewer than ten atoms.", "notes_on_the_results": {"why_null": "Most of this design's stacks have no gap, so charge can cross their interfaces and pin the line-up. The mean barriers are left null, as are those of each stack with no gap."}, "run_times": ["r²SCAN and HSE06 on the channel's crystal in our DFT code (8 atoms): 227 s on 16 vCPUs (AMD EPYC).", "melt, quench and vibrations of the glass with PET-MAD, 6 runs (120 atoms): 2,327 to 3,367 s each on 4 vCPUs (AMD EPYC).", "r²SCAN relaxation of the glass in our DFT code, 6 runs (120 atoms): 232 to 1,152 s each on 16 vCPUs (Intel Xeon).", "levels of the glass in our DFT code, once with HSE06 and twice with dielectric-dependent PBE0, 6 runs (120 atoms): 432 to 742 s each on 16 vCPUs (AMD EPYC, Intel Xeon).", "melt and quench of the insulator on the channel with PET-MAD, 10 runs (249 atoms): 565 to 1,381 s each on 16 vCPUs (AMD EPYC, Intel Xeon).", "r²SCAN relaxation of the stack in our DFT code, 10 runs (249 atoms): 275 to 1,226 s each on 16 vCPUs (AMD EPYC, Intel Xeon)."]}